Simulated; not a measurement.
{"formula": "ZnB2S4O16", "space_group": "P2_1/c", "property": "electronic permittivity and Born charges", "method": {"name": "HSE06 perturbation theory, with the ions held, on the structure from r²SCAN", "program": "dft", "known_error": "In our tests of HSE06 on 19 crystals without moments, the electronic permittivity was typically 2% from the measured one, and at worst 35% too low."}, "notes": ["The indices and the reflectance, at normal incidence, hold well below the gap and above the vibrations, and the polarisability is by Clausius and Mossotti's relation. A single permittivity is a mean over directions, and the single index and the reflectance follow from the mean electronic permittivity. The principal indices are listed lowest first, and the birefringence is their spread.", "Tensors have x along a and y in the plane of a and b, and a Born tensor is that of the atom at its site's listed position, with a row for each direction of the field. An element's sites are numbered in the structure's order.", "The structure's stability wasn't tested in HSE06.", "The remaining notes are on the crystal's structure and ground state.", "The gap in r²SCAN is typically 20 to 30% too narrow, by our tests."], "structure": {"cell": {"a": 7.872, "b": 8.128, "c": 9.633, "beta": 118.6}, "sites": [["Zn", "2a", 0, 0, 0], ["B", "4e", 0.2813, 0.0524, 0.6288], ["S", "4e", 0.0021, 0.6243, 0.1662], ["S", "4e", 0.4453, 0.1482, 0.1674], ["O", "4e", -0.0001, 0.1329, 0.186], ["O", "4e", 0.0622, 0.7285, 0.619], ["O", "4e", 0.1268, 0.021, 0.6724], ["O", "4e", 0.2023, 0.0741, 0.4566], ["O", "4e", 0.2868, 0.0326, 0.088], ["O", "4e", 0.3697, 0.2024, 0.7181], ["O", "4e", 0.4187, 0.5809, 0.1666], ["O", "4e", 0.4525, 0.6917, 0.415]], "relaxed_in": "r²SCAN", "starting_structure": "a calculated one from the Open Quantum Materials Database"}, "values": {"electronic_permittivity": 2.43, "refractive_index": 1.56, "principal_refractive_indices": [1.54, 1.563, 1.575], "birefringence": 0.035, "reflectance_below_the_gap": 0.048, "electronic_polarisability_Å3_per_formula_unit": 20.9, "electronic_permittivity_tensor": [[2.43, 0, 0.05], [0, 2.44, 0], [0.05, 0, 2.42]], "born_charges_e": [{"site": "Zn", "mean": 2.71, "tensor": [[2.68, 0.05, -0.2], [0.4, 2.74, -0.09], [0.02, 0.29, 2.73]]}, {"site": "B", "mean": 2.76, "tensor": [[2.75, 0, 0.59], [0.35, 3.0, -0.01], [0.41, -0.53, 2.54]]}, {"site": "S1", "mean": 3.75, "tensor": [[3.71, -0.46, -0.09], [0.1, 3.56, -0.16], [0.12, 0.15, 3.98]]}, {"site": "S2", "mean": 3.65, "tensor": [[3.61, -0.24, 0.62], [-0.52, 3.89, -0.13], [0.36, -0.05, 3.44]]}, {"site": "O1", "mean": -1.38, "tensor": [[-1.22, 0.05, 0.7], [0.05, -0.9, -0.18], [0.71, -0.18, -2.03]]}, {"site": "O2", "mean": -1.37, "tensor": [[-1.03, 0.26, 0.12], [0.5, -2.02, -0.49], [0.1, -0.37, -1.07]]}, {"site": "O3", "mean": -1.58, "tensor": [[-2.27, -0.92, 0.15], [-0.94, -1.59, 0.1], [0.02, 0.06, -0.89]]}, {"site": "O4", "mean": -1.53, "tensor": [[-1.24, 0.15, -0.68], [0.06, -0.91, 0.3], [-0.6, 0.41, -2.46]]}, {"site": "O5", "mean": -1.41, "tensor": [[-1.74, -0.52, -0.57], [-0.45, -1.32, -0.27], [-0.62, -0.42, -1.19]]}, {"site": "O6", "mean": -1.6, "tensor": [[-1.24, -0.85, -0.1], [-0.9, -2.63, -0.11], [-0.05, -0.06, -0.92]]}, {"site": "O7", "mean": -1.59, "tensor": [[-1.35, -0.66, -0.77], [-0.53, -1.59, -0.79], [-0.64, -0.86, -1.81]]}, {"site": "O8", "mean": -1.05, "tensor": [[-1.33, 0.08, 0.13], [0.01, -0.86, -0.09], [0.18, -0.11, -0.95]]}]}, "ground_state": {"method": "r²SCAN", "program": "dft", "energy_above_hull_meV_per_atom": 0, "magnetic_order": "none"}, "run_times": {"this_property": ["HSE06 single point (46 atoms, 6 k-points): 22 s on 16 vCPUs (Intel Xeon).", "HSE06 DFPT permittivity and Born charges with their ground state (46 atoms, 6 k-points, further k-points of its own for the field's response): 5.6 min on 16 vCPUs (Intel Xeon).", "Together these used 96 vCPU-minutes."]}}